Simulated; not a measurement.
{"material": "amorphous P₀.₉Hf₀.₁O₂.₄₅ on Ge", "family": "amorphous insulators on silicon, germanium and other cubic channels", "design": {"channel": "Ge", "host": "P", "guest": "Hf", "share": 0.1, "nitrogen": 0}, "what": "one periodic stack of amorphous P₀.₉Hf₀.₁O₂.₄₅ and Ge(001), with two interfaces", "formula": "Hf4Ge88O114P36", "method": "A stack is periodic, with two abrupt interfaces on Ge(001), and has no native oxide, interlayer, hydrogen or fixed charge. The insulator has just enough extra anions to take the electrons of the faces' cut bonds. The insulator was melted and quenched between the faces by the learned potential PET-MAD, with every mass set to 25 u, under restraints that keep the channel whole, its back bonds free of anions, the anions apart and the film unpolarised. Then r²SCAN relaxed it for up to about eight steps at one k-point, with the channel's inner planes held, and lined up the two sides by the potentials at their atoms. The insulator's edges are medians over 6 cells of the glass alone, which PET-MAD quenched and r²SCAN relaxed. They are from PBE0 with 1/ε∞ of exact exchange, in one snapshot of PET-MAD's zero-point and 300 K vibrations. The channel's edges are HSE06's at r²SCAN's lattice, with the valence edge raised as spin–orbit coupling raises r²SCAN's. The code is our DFT code, but for the channel's lattice and spin–orbit shift and the glass's ε∞, which are VASP's.", "check_against_measurements": {"summary": "This method failed its check, against internal photoemission from one group on 12 channels and photoemission from seven groups on silicon. Between channels, a change in the insulator's conduction edge over the channel's valence edge was 0.68 eV off (root mean square), where 0.5 was allowed and predicting no change gives 0.70. A change of insulator was 0.69 eV off for electrons, against 0.64, and 0.87 for holes, against 0.92. Without silica, both were about twice as far off as predicting no change. Against internal photoemission, the conduction edges of insulators other than silica lay 0.5 eV too low on silicon, on average, and 0.5 eV too high on germanium. Barriers for holes were 0.7 eV too high on average, and Al₂O₃'s and HfO₂'s on silicon 0.9 to 2.3 eV too high. Nine of the alloy channels weren't compared, SiGe among them. The channel's gap, which the barrier for electrons subtracts, is unchecked, as are the density, the permittivity and the bonds.", "properties": {}}, "caveats": ["The potential feels no long-range field, and it sets where the ions near the interface end up, and so the interface's dipole. Melting eight pairs again in r²SCAN moved their mean barriers by up to 0.7 eV, and the standard errors leave that out.", "A stack has a gap if r²SCAN gives it over 0.3 eV at its one k-point. The others are averaged in, and the mean is unsound if they are the majority.", "By our own rule, a cell is partly crystallised if its cations' strongest Bragg peak is over half a perfect crystal's. Glassy ones have 0.15 to 0.4 of it, and some lie between.", "The hybrid's gaps of these glasses can miss those of real films by about 2 eV either way. Silica's is 9.9 eV against a measured 8.9 (Afanas'ev and Stesmans, 2000)."], "this_stack": {"electron_barrier_ev": null, "hole_barrier_ev": null, "r2scan_gap_at_one_k_point_ev": 0.194}, "mean_of_all_stacks": {"electron_barrier_ev": null, "hole_barrier_ev": null, "percent_with_a_gap": 20.0}, "partly_crystallised": false, "strongest_bragg_peak_of_the_cations": 0.206, "mean_atom_of_the_channel_faces": {"bonds_to_insulator_anions": 2.125, "bonds_to_insulator_cations": 0.0, "bonds_along_the_face": 0.0, "share_with_under_four_bonds": 0.062}, "largest_force_left_ev_angstrom": 0.233, "quench_ps": 14.1, "structure_from_learned_potential": {"lattice_angstrom": [[11.361, 0.0, 0.0], [0.0, 11.361, 0.0], [0.0, 0.0, 35.327]], "sites_fractional": [["Ge", 0.051, 0.0405, 0.4015], ["Ge", 0.2414, 0.2562, 0.4058], ["Ge", 0.9701, 0.4985, 0.3996], ["Ge", 0.2723, 0.7025, 0.4055], ["Ge", 0.5141, 0.0136, 0.4049], ["Ge", 0.7859, 0.2721, 0.4055], ["Ge", 0.5348, 0.5175, 0.3896], ["Ge", 0.7073, 0.7409, 0.417], ["Ge", 0.1245, 0.3861, 0.3637], ["Ge", 0.386, 0.1412, 0.3657], ["Ge", 0.1415, 0.8663, 0.3688], ["Ge", 0.3876, 0.6215, 0.3537], ["Ge", 0.6483, 0.3682, 0.3596], ["Ge", 0.8876, 0.1272, 0.3635], ["Ge", 0.6246, 0.8701, 0.3649], ["Ge", 0.8543, 0.6459, 0.364], ["Ge", 0.0037, 0.2555, 0.3223], ["Ge", 0.2584, 0.002, 0.3256], ["Ge", 0.0024, 0.7531, 0.325], ["Ge", 0.2492, 0.499, 0.3206], ["Ge", 0.5061, 0.2555, 0.3221], ["Ge", 0.7523, 0.0001, 0.3247], ["Ge", 0.5058, 0.7594, 0.3198], ["Ge", 0.7591, 0.506, 0.3207], ["Ge", 0.125, 0.125, 0.2814], ["Ge", 0.375, 0.375, 0.2814], ["Ge", 0.125, 0.625, 0.2814], ["Ge", 0.375, 0.875, 0.2814], ["Ge", 0.625, 0.125, 0.2814], ["Ge", 0.875, 0.375, 0.2814], ["Ge", 0.625, 0.625, 0.2814], ["Ge", 0.875, 0.875, 0.2814], ["Ge", 0.0, 0.0, 0.2412], ["Ge", 0.25, 0.25, 0.2412], ["Ge", 0.0, 0.5, 0.2412], ["Ge", 0.25, 0.75, 0.2412], ["Ge", 0.5, 0.0, 0.2412], ["Ge", 0.75, 0.25, 0.2412], ["Ge", 0.5, 0.5, 0.2412], ["Ge", 0.75, 0.75, 0.2412], ["Ge", 0.125, 0.375, 0.201], ["Ge", 0.375, 0.125, 0.201], ["Ge", 0.125, 0.875, 0.201], ["Ge", 0.375, 0.625, 0.201], ["Ge", 0.625, 0.375, 0.201], ["Ge", 0.875, 0.125, 0.201], ["Ge", 0.625, 0.875, 0.201], ["Ge", 0.875, 0.625, 0.201], ["Ge", 0.0, 0.25, 0.1608], ["Ge", 0.25, 0.0, 0.1608], ["Ge", 0.0, 0.75, 0.1608], ["Ge", 0.25, 0.5, 0.1608], ["Ge", 0.5, 0.25, 0.1608], ["Ge", 0.75, 0.0, 0.1608], ["Ge", 0.5, 0.75, 0.1608], ["Ge", 0.75, 0.5, 0.1608], ["Ge", 0.125, 0.125, 0.1206], ["Ge", 0.375, 0.375, 0.1206], ["Ge", 0.125, 0.625, 0.1206], ["Ge", 0.375, 0.875, 0.1206], ["Ge", 0.625, 0.125, 0.1206], ["Ge", 0.875, 0.375, 0.1206], ["Ge", 0.625, 0.625, 0.1206], ["Ge", 0.875, 0.875, 0.1206], ["Ge", 0.0027, 0.9982, 0.0817], ["Ge", 0.2506, 0.2508, 0.0804], ["Ge", 0.9985, 0.5026, 0.0772], ["Ge", 0.2537, 0.744, 0.0792], ["Ge", 0.4986, 0.0024, 0.08], ["Ge", 0.7529, 0.25, 0.0799], ["Ge", 0.4952, 0.507, 0.0793], ["Ge", 0.7462, 0.7505, 0.0817], ["Ge", 0.1265, 0.3688, 0.038], ["Ge", 0.3763, 0.1285, 0.0396], ["Ge", 0.1243, 0.8712, 0.0414], ["Ge", 0.3549, 0.6108, 0.0347], ["Ge", 0.6301, 0.3817, 0.0422], ["Ge", 0.8716, 0.1138, 0.0424], ["Ge", 0.6242, 0.8759, 0.0419], ["Ge", 0.8616, 0.6275, 0.0387], ["Ge", 0.0188, 0.2113, 0.0029], ["Ge", 0.234, 0.0117, 0.0027], ["Ge", 0.9716, 0.7742, 0.0016], ["Ge", 0.2684, 0.4217, 0.9867], ["Ge", 0.5024, 0.2662, 0.0029], ["Ge", 0.7877, 0.954, 0.0041], ["Ge", 0.5069, 0.7348, 0.0048], ["Ge", 0.7193, 0.5241, 0.996], ["O", 0.0631, 0.1034, 0.6683], ["O", 0.4549, 0.5504, 0.7023], ["O", 0.9819, 0.0014, 0.4459], ["O", 0.8658, 0.8167, 0.554], ["P", 0.0367, 0.1746, 0.8059], ["P", 0.9881, 0.7365, 0.9169], ["P", 0.4229, 0.9241, 0.9426], ["O", 0.6274, 0.8249, 0.8622], ["Hf", 0.9463, 0.438, 0.777], ["O", 0.6352, 0.0563, 0.4339], ["O", 0.1035, 0.4781, 0.5911], ["O", 0.2531, 0.7411, 0.9816], ["O", 0.7099, 0.6814, 0.9149], ["O", 0.5987, 0.216, 0.9664], ["O", 0.1131, 0.5996, 0.6905], ["O", 0.4407, 0.4339, 0.4214], ["O", 0.3288, 0.5938, 0.6403], ["O", 0.3289, 0.7312, 0.7059], ["O", 0.6315, 0.1021, 0.9042], ["O", 0.1565, 0.6253, 0.5517], ["O", 0.143, 0.9607, 0.8871], ["O", 0.4413, 0.2931, 0.5576], ["P", 0.8553, 0.6868, 0.5459], ["P", 0.7899, 0.5821, 0.9165], ["O", 0.1546, 0.4142, 0.5205], ["O", 0.5433, 0.7393, 0.73], ["P", 0.5692, 0.8024, 0.4964], ["O", 0.1419, 0.1492, 0.4226], ["O", 0.6414, 0.826, 0.7991], ["P", 0.4063, 0.7035, 0.6251], ["O", 0.7445, 0.6248, 0.5425], ["O", 0.6404, 0.8561, 0.5272], ["O", 0.9639, 0.8175, 0.9521], ["O", 0.8533, 0.2874, 0.897], ["O", 0.2316, 0.536, 0.954], ["O", 0.6144, 0.6342, 0.9882], ["O", 0.2349, 0.4163, 0.6888], ["O", 0.9077, 0.2979, 0.7369], ["O", 0.271, 0.0975, 0.6078], ["O", 0.4973, 0.7202, 0.6595], ["O", 0.392, 0.5026, 0.4872], ["P", 0.6296, 0.0908, 0.6192], ["O", 0.9061, 0.0419, 0.585], ["P", 0.8782, 0.9819, 0.8088], ["O", 0.9002, 0.7723, 0.7427], ["O", 0.7579, 0.9047, 0.7052], ["O", 0.8882, 0.3814, 0.4188], ["O", 0.3705, 0.7633, 0.4402], ["O", 0.4938, 0.0957, 0.6175], ["O", 0.1024, 0.1305, 0.7739], ["O", 0.4618, 0.6943, 0.5881], ["P", 0.4607, 0.6883, 0.7032], ["O", 0.9228, 0.6143, 0.9277], ["O", 0.3139, 0.478, 0.5687], ["Hf", 0.1984, 0.7421, 0.6686], ["O", 0.0047, 0.1234, 0.9087], ["O", 0.2878, 0.3797, 0.89], ["O", 0.3952, 0.981, 0.4372], ["P", 0.0706, 0.615, 0.5875], ["O", 0.8075, 0.5144, 0.8772], ["O", 0.619, 0.4767, 0.48], ["O", 0.7683, 0.9737, 0.8362], ["O", 0.8622, 0.4989, 0.7261], ["O", 0.0065, 0.5666, 0.4472], ["O", 0.0723, 0.3325, 0.9049], ["P", 0.6406, 0.1534, 0.4675], ["P", 0.1883, 0.4831, 0.5532], ["O", 0.7298, 0.0376, 0.9649], ["O", 0.0865, 0.878, 0.6735], ["P", 0.9307, 0.6611, 0.4657], ["O", 0.4206, 0.9199, 0.9018], ["O", 0.6683, 0.0006, 0.6505], ["O", 0.9515, 0.2658, 0.9607], ["P", 0.6344, 0.7226, 0.8302], ["P", 0.1217, 0.4718, 0.7027], ["O", 0.1241, 0.98, 0.5672], ["O", 0.5732, 0.3595, 0.676], ["O", 0.527, 0.2126, 0.4715], ["P", 0.0123, 0.9903, 0.6778], ["O", 0.6035, 0.6221, 0.4173], ["P", 0.8282, 0.5527, 0.8342], ["P", 0.1729, 0.6558, 0.9632], ["O", 0.826, 0.8711, 0.4168], ["O", 0.1168, 0.1015, 0.9866], ["O", 0.7564, 0.7963, 0.64], ["O", 0.222, 0.3022, 0.9557], ["O", 0.0981, 0.4615, 0.7452], ["O", 0.9563, 0.7815, 0.8803], ["Hf", 0.7846, 0.9819, 0.538], ["O", 0.3561, 0.0459, 0.6716], ["O", 0.8909, 0.9701, 0.6542], ["P", 0.6737, 0.2735, 0.6763], ["P", 0.3494, 0.8808, 0.4635], ["O", 0.8136, 0.9695, 0.7687], ["O", 0.5478, 0.021, 0.8284], ["O", 0.0649, 0.6336, 0.9894], ["P", 0.6352, 0.9301, 0.8313], ["O", 0.0958, 0.175, 0.568], ["O", 0.9887, 0.7834, 0.4545], ["O", 0.9396, 0.6203, 0.5762], ["P", 0.96, 0.2545, 0.9164], ["O", 0.9774, 0.9047, 0.8148], ["O", 0.5091, 0.0234, 0.9616], ["O", 0.4469, 0.8697, 0.4961], ["O", 0.6852, 0.1825, 0.7049], ["P", 0.2101, 0.3042, 0.9113], ["O", 0.676, 0.0551, 0.5815], ["P", 0.6204, 0.0948, 0.9449], ["O", 0.5255, 0.6721, 0.5039], ["P", 0.3385, 0.4611, 0.4483], ["O", 0.4698, 0.8107, 0.9625], ["O", 0.0955, 0.6919, 0.6197], ["O", 0.1224, 0.6957, 0.9232], ["O", 0.5172, 0.5017, 0.5446], ["O", 0.482, 0.4439, 0.6107], ["O", 0.9426, 0.6547, 0.5091], ["O", 0.3661, 0.259, 0.6453], ["O", 0.9567, 0.0569, 0.5208], ["P", 0.7696, 0.9057, 0.6604], ["O", 0.4201, 0.3897, 0.9861], ["Hf", 0.4042, 0.4344, 0.6634], ["O", 0.2692, 0.3445, 0.45], ["O", 0.2558, 0.5595, 0.4341], ["O", 0.9572, 0.5619, 0.8233], ["O", 0.6765, 0.2134, 0.633], ["P", 0.4441, 0.4137, 0.571], ["O", 0.0102, 0.4044, 0.6823], ["O", 0.0082, 0.3064, 0.809], ["O", 0.2186, 0.1665, 0.9027], ["O", 0.5493, 0.6284, 0.8296], ["P", 0.0107, 0.0636, 0.5599], ["O", 0.2945, 0.1027, 0.5354], ["O", 0.1016, 0.1478, 0.8455], ["O", 0.7628, 0.4862, 0.9477], ["O", 0.6968, 0.0932, 0.5023], ["P", 0.8888, 0.3851, 0.7049], ["O", 0.6216, 0.8121, 0.4568], ["O", 0.8031, 0.66, 0.4536], ["P", 0.9008, 0.8965, 0.4517], ["P", 0.5281, 0.5327, 0.5021], ["O", 0.7972, 0.3511, 0.6734], ["O", 0.7812, 0.4609, 0.8072], ["P", 0.8631, 0.8918, 0.7349], ["O", 0.9074, 0.1179, 0.8125], ["O", 0.2296, 0.8968, 0.4771], ["P", 0.3687, 0.1271, 0.6403], ["O", 0.3133, 0.803, 0.6303], ["O", 0.8312, 0.9001, 0.4869], ["O", 0.7451, 0.2337, 0.452], ["P", 0.1189, 0.0847, 0.8844], ["P", 0.2166, 0.092, 0.5675], ["O", 0.3028, 0.9637, 0.9609], ["O", 0.9608, 0.9803, 0.7198], ["O", 0.769, 0.6776, 0.831]]}, "structure_after_r2scan": {"lattice_angstrom": [[11.361, 0.0, 0.0], [0.0, 11.361, 0.0], [0.0, 0.0, 35.327]], "sites_fractional": [["Ge", 0.0397, 0.0312, 0.4021], ["Ge", 0.2247, 0.2557, 0.4032], ["Ge", 0.9581, 0.5006, 0.3985], ["Ge", 0.2638, 0.7049, 0.3999], ["Ge", 0.5032, 0.0215, 0.4033], ["Ge", 0.7812, 0.2673, 0.4035], ["Ge", 0.5217, 0.5132, 0.3871], ["Ge", 0.6892, 0.7428, 0.4145], ["Ge", 0.1126, 0.3883, 0.3628], ["Ge", 0.377, 0.1468, 0.365], ["Ge", 0.1299, 0.8627, 0.3676], ["Ge", 0.3807, 0.6193, 0.3507], ["Ge", 0.6417, 0.3656, 0.3599], ["Ge", 0.8831, 0.122, 0.363], ["Ge", 0.6101, 0.875, 0.3653], ["Ge", 0.844, 0.6472, 0.3632], ["Ge", 0.9988, 0.2518, 0.3216], ["Ge", 0.2551, 0.9997, 0.3256], ["Ge", 0.9963, 0.7477, 0.3238], ["Ge", 0.243, 0.4942, 0.3192], ["Ge", 0.503, 0.254, 0.3211], ["Ge", 0.7476, 0.9966, 0.3244], ["Ge", 0.5037, 0.7577, 0.3189], ["Ge", 0.7552, 0.5024, 0.3205], ["Ge", 0.125, 0.125, 0.2814], ["Ge", 0.375, 0.375, 0.2814], ["Ge", 0.125, 0.625, 0.2814], ["Ge", 0.375, 0.875, 0.2814], ["Ge", 0.625, 0.125, 0.2814], ["Ge", 0.875, 0.375, 0.2814], ["Ge", 0.625, 0.625, 0.2814], ["Ge", 0.875, 0.875, 0.2814], ["Ge", 0.0, 0.0, 0.2412], ["Ge", 0.25, 0.25, 0.2412], ["Ge", 0.0, 0.5, 0.2412], ["Ge", 0.25, 0.75, 0.2412], ["Ge", 0.5, 0.0, 0.2412], ["Ge", 0.75, 0.25, 0.2412], ["Ge", 0.5, 0.5, 0.2412], ["Ge", 0.75, 0.75, 0.2412], ["Ge", 0.125, 0.375, 0.201], ["Ge", 0.375, 0.125, 0.201], ["Ge", 0.125, 0.875, 0.201], ["Ge", 0.375, 0.625, 0.201], ["Ge", 0.625, 0.375, 0.201], ["Ge", 0.875, 0.125, 0.201], ["Ge", 0.625, 0.875, 0.201], ["Ge", 0.875, 0.625, 0.201], ["Ge", 0.0, 0.25, 0.1608], ["Ge", 0.25, 0.0, 0.1608], ["Ge", 0.0, 0.75, 0.1608], ["Ge", 0.25, 0.5, 0.1608], ["Ge", 0.5, 0.25, 0.1608], ["Ge", 0.75, 0.0, 0.1608], ["Ge", 0.5, 0.75, 0.1608], ["Ge", 0.75, 0.5, 0.1608], ["Ge", 0.125, 0.125, 0.1206], ["Ge", 0.375, 0.375, 0.1206], ["Ge", 0.125, 0.625, 0.1206], ["Ge", 0.375, 0.875, 0.1206], ["Ge", 0.625, 0.125, 0.1206], ["Ge", 0.875, 0.375, 0.1206], ["Ge", 0.625, 0.625, 0.1206], ["Ge", 0.875, 0.875, 0.1206], ["Ge", 0.0074, 0.9926, 0.0825], ["Ge", 0.2498, 0.2526, 0.0804], ["Ge", 0.9985, 0.4993, 0.0786], ["Ge", 0.2568, 0.7425, 0.0799], ["Ge", 0.498, 0.005, 0.0796], ["Ge", 0.7518, 0.2492, 0.0796], ["Ge", 0.4997, 0.5, 0.0785], ["Ge", 0.7445, 0.7529, 0.0813], ["Ge", 0.1279, 0.374, 0.0374], ["Ge", 0.3724, 0.1294, 0.0392], ["Ge", 0.1312, 0.8699, 0.0415], ["Ge", 0.3571, 0.6038, 0.0365], ["Ge", 0.6277, 0.3708, 0.0376], ["Ge", 0.8905, 0.1217, 0.0436], ["Ge", 0.6134, 0.8668, 0.0393], ["Ge", 0.8557, 0.6181, 0.0415], ["Ge", 0.0302, 0.2169, 0.0013], ["Ge", 0.2348, 0.0122, 0.0019], ["Ge", 0.9909, 0.7426, 0.0093], ["Ge", 0.2616, 0.4428, 0.9858], ["Ge", 0.4848, 0.2668, 0.9985], ["Ge", 0.7485, 0.0068, 0.0102], ["Ge", 0.4977, 0.7245, 0.0018], ["Ge", 0.717, 0.5229, 0.9964], ["O", 0.0108, 0.0797, 0.6567], ["O", 0.4005, 0.5267, 0.7018], ["O", 0.9643, 0.9994, 0.4461], ["O", 0.8289, 0.8099, 0.5531], ["P", 0.0101, 0.1266, 0.8096], ["P", 0.971, 0.7561, 0.9241], ["P", 0.4251, 0.9164, 0.9415], ["O", 0.5785, 0.7811, 0.8556], ["Hf", 0.9106, 0.3906, 0.7792], ["O", 0.6257, 0.052, 0.4335], ["O", 0.0549, 0.4689, 0.5832], ["O", 0.2376, 0.7639, 0.9827], ["O", 0.7028, 0.6771, 0.9137], ["O", 0.536, 0.213, 0.9536], ["O", 0.0678, 0.5727, 0.6956], ["O", 0.4195, 0.4362, 0.4182], ["O", 0.2756, 0.5695, 0.6398], ["O", 0.2778, 0.7091, 0.7074], ["O", 0.6376, 0.0835, 0.9033], ["O", 0.1009, 0.6417, 0.5552], ["O", 0.1451, 0.9692, 0.8993], ["O", 0.3505, 0.2989, 0.5454], ["P", 0.8138, 0.6812, 0.5438], ["P", 0.7873, 0.582, 0.9165], ["O", 0.1096, 0.4557, 0.5102], ["O", 0.4943, 0.7124, 0.7298], ["P", 0.541, 0.7998, 0.495], ["O", 0.1322, 0.1429, 0.4201], ["O", 0.6189, 0.7865, 0.7935], ["P", 0.3495, 0.6826, 0.6257], ["O", 0.7012, 0.6259, 0.5371], ["O", 0.6082, 0.8582, 0.5258], ["O", 0.9422, 0.8075, 0.9649], ["O", 0.8212, 0.2762, 0.9024], ["O", 0.2476, 0.5619, 0.9509], ["O", 0.6098, 0.6282, 0.9866], ["O", 0.1871, 0.3888, 0.6871], ["O", 0.8668, 0.2597, 0.7361], ["O", 0.2349, 0.088, 0.6129], ["O", 0.44, 0.6999, 0.6599], ["O", 0.3614, 0.5111, 0.4828], ["P", 0.5929, 0.0731, 0.6198], ["O", 0.8691, 0.0533, 0.5844], ["P", 0.8502, 0.9328, 0.8119], ["O", 0.8815, 0.7675, 0.7351], ["O", 0.7177, 0.8964, 0.7071], ["O", 0.8828, 0.3774, 0.4161], ["O", 0.3637, 0.7682, 0.4331], ["O", 0.4567, 0.0778, 0.618], ["O", 0.0638, 0.0767, 0.7762], ["O", 0.4081, 0.6787, 0.5891], ["P", 0.4084, 0.6643, 0.7036], ["O", 0.9198, 0.6244, 0.9246], ["O", 0.2664, 0.5013, 0.5612], ["Hf", 0.1445, 0.7175, 0.6719], ["O", 0.9869, 0.1247, 0.9087], ["O", 0.2469, 0.4022, 0.8862], ["O", 0.38, 0.9867, 0.4335], ["P", 0.0153, 0.6029, 0.5889], ["O", 0.8052, 0.5034, 0.8797], ["O", 0.5873, 0.4823, 0.4786], ["O", 0.7346, 0.9247, 0.8365], ["O", 0.8205, 0.4634, 0.7313], ["O", 0.9866, 0.5678, 0.4469], ["O", 0.038, 0.3379, 0.9035], ["P", 0.6318, 0.1541, 0.4655], ["P", 0.1395, 0.5039, 0.5467], ["O", 0.7123, 0.0993, 0.9721], ["O", 0.0454, 0.8622, 0.6738], ["P", 0.9068, 0.659, 0.4652], ["O", 0.4218, 0.9222, 0.9008], ["O", 0.6296, 0.9846, 0.6514], ["O", 0.9402, 0.2618, 0.9625], ["P", 0.6002, 0.6814, 0.8235], ["P", 0.0773, 0.4424, 0.7042], ["O", 0.0815, 0.9546, 0.5788], ["O", 0.5359, 0.3602, 0.6685], ["O", 0.5198, 0.2176, 0.4662], ["P", 0.9661, 0.971, 0.6726], ["O", 0.5886, 0.6217, 0.4133], ["P", 0.8047, 0.5218, 0.8349], ["P", 0.1746, 0.6703, 0.9621], ["O", 0.8136, 0.8704, 0.4151], ["O", 0.122, 0.1043, 0.9835], ["O", 0.6915, 0.7695, 0.6456], ["O", 0.1915, 0.333, 0.9539], ["O", 0.0585, 0.4196, 0.7465], ["O", 0.9334, 0.8304, 0.8934], ["Hf", 0.7556, 0.9774, 0.5377], ["O", 0.3281, 0.0095, 0.6733], ["O", 0.8467, 0.9283, 0.6508], ["P", 0.6246, 0.264, 0.6746], ["P", 0.3317, 0.8817, 0.4572], ["O", 0.7937, 0.9509, 0.7701], ["O", 0.5218, 0.9834, 0.8203], ["O", 0.0743, 0.6202, 0.9886], ["P", 0.6025, 0.8879, 0.8261], ["O", 0.0817, 0.1464, 0.5641], ["O", 0.9659, 0.7827, 0.4568], ["O", 0.8852, 0.6111, 0.5762], ["P", 0.9358, 0.2523, 0.9182], ["O", 0.9355, 0.8393, 0.8144], ["O", 0.5298, 0.9944, 0.9615], ["O", 0.4195, 0.8693, 0.4919], ["O", 0.6145, 0.1777, 0.7047], ["P", 0.1786, 0.3244, 0.9097], ["O", 0.6404, 0.0376, 0.5821], ["P", 0.6045, 0.0983, 0.9423], ["O", 0.4914, 0.6729, 0.505], ["P", 0.3151, 0.4658, 0.4438], ["O", 0.4556, 0.7934, 0.9586], ["O", 0.0317, 0.658, 0.6258], ["O", 0.1085, 0.7196, 0.926], ["O", 0.4752, 0.4882, 0.5421], ["O", 0.4116, 0.414, 0.6052], ["O", 0.907, 0.6474, 0.5088], ["O", 0.3374, 0.2299, 0.6535], ["O", 0.9403, 0.0176, 0.5231], ["P", 0.7205, 0.8814, 0.6624], ["O", 0.4072, 0.3912, 0.9825], ["Hf", 0.3559, 0.4121, 0.6617], ["O", 0.2466, 0.3492, 0.4465], ["O", 0.2348, 0.5634, 0.4272], ["O", 0.9287, 0.5331, 0.8193], ["O", 0.6386, 0.1969, 0.6326], ["P", 0.3778, 0.4093, 0.5641], ["O", 0.9639, 0.3805, 0.6834], ["O", 0.9719, 0.2566, 0.81], ["O", 0.1976, 0.1865, 0.903], ["O", 0.5181, 0.5859, 0.8193], ["P", 0.983, 0.0448, 0.5627], ["O", 0.2745, 0.0252, 0.5445], ["O", 0.094, 0.1181, 0.8463], ["O", 0.7706, 0.4892, 0.9492], ["O", 0.6798, 0.0978, 0.5021], ["P", 0.8457, 0.3556, 0.7069], ["O", 0.5985, 0.8033, 0.4562], ["O", 0.7824, 0.658, 0.4502], ["P", 0.8803, 0.8959, 0.4516], ["P", 0.4948, 0.5335, 0.5012], ["O", 0.7543, 0.3298, 0.6749], ["O", 0.7542, 0.417, 0.8143], ["P", 0.8336, 0.8854, 0.7329], ["O", 0.8912, 0.0613, 0.8235], ["O", 0.2068, 0.8916, 0.4659], ["P", 0.3377, 0.1, 0.6448], ["O", 0.2516, 0.7772, 0.6309], ["O", 0.8001, 0.902, 0.4845], ["O", 0.7414, 0.2273, 0.4502], ["P", 0.1088, 0.0865, 0.8891], ["P", 0.1891, 0.0512, 0.5735], ["O", 0.3149, 0.9724, 0.9611], ["O", 0.916, 0.9833, 0.7147], ["O", 0.7351, 0.6398, 0.8298]]}, "definitions": "The barrier for holes is the channel's valence edge less the insulator's, and that for electrons is the insulator's conduction edge less the channel's. By our own rule, the glass's valence edge passes over one filled level for every 20 anions, which in oxides usually puts it 0.2 to 0.7 eV under the highest, and with nitrogen can put it further. Its conduction edge passes over up to as many empty levels that are spread over fewer than ten atoms.", "notes_on_the_results": {"why_null": "Most of this design's stacks have no gap, so charge can cross their interfaces and pin the line-up. The mean barriers are left null, as are those of each stack with no gap."}, "run_times": ["r²SCAN and HSE06 on the channel's crystal in our DFT code (8 atoms): 44 s on 16 vCPUs (Intel Xeon).", "melt, quench and vibrations of the glass with PET-MAD, 6 runs (107 atoms): 2,508 to 2,619 s each on 4 vCPUs (AMD EPYC).", "r²SCAN relaxation of the glass in our DFT code, 6 runs (107 atoms): 429 to 899 s each on 16 vCPUs (AMD EPYC, Intel Xeon).", "levels of the glass in our DFT code, once with HSE06 and twice with dielectric-dependent PBE0, 6 runs (107 atoms): 278 to 500 s each on 16 vCPUs (AMD EPYC, Intel Xeon).", "melt and quench of the insulator on the channel with PET-MAD, 10 runs (242 atoms): 1,237 to 1,481 s each on 16 vCPUs (AMD EPYC).", "r²SCAN relaxation of the stack in our DFT code, 10 runs (242 atoms): 450 to 1,274 s each on 16 vCPUs (AMD EPYC, Intel Xeon)."]}